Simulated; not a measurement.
{"formula": "Ir5Sn7", "space_group": "I4mm", "property": "lattice thermal conductivity", "of": {"temperature_K": 600}, "method": {"name": "the phonons' Boltzmann equation with three-phonon, four-phonon and isotope scattering but none by electrons, and wave-like tunnelling between branches, on forces from r²SCAN", "program": "The DFT code, phono3py 4.13 and FourPhonon 1.3, with our own scripts for the force constants", "known_error": "In our test on six metals, against the lattice's part in published calculations that have the electrons' scattering, three came within 15% and three were about 2 to 4 times too high, and four carbides and nitrides that we checked for their high values were 4 to 9 times too high."}, "notes": ["The conductivity is a mean over directions, for the perfect lattice as it is at 0 K, whether or not that survives to this temperature.", "The force constants were fitted to the forces in 118 randomly displaced supercells, without the long-range forces of Born charges, which need a gap.", "In r²SCAN the crystal has no gap, or one of under 0.1 eV. Heat that electrons carry, which is most of a good metal's, is left out, and so is their scattering of phonons. In our test, InAs, InSb and black phosphorus, whose calculated gaps are under 0.1 eV, came within 13% of their measured conductivities. Cu, TiC and θ-TaN came within 15% of the lattice's part in published calculations that have that scattering, but W was 4 times as high. Al was about 2 to 3.5 times as high as published even without it. TiN, HfN, TaC and NbC, which were checked for their high values, were 4 to 9 times as high as published lattice parts.", "The strongest bonds set the cubic forces' share, which says little of a loosely held atom.", "The carriers' medians are weighted by the heat that each mode carries, and that of the free path needn't be the product of the other two. These medians follow whichever modes still carry the heat, so more scattering can raise them.", "Branches are counted from the lowest at each wavevector.", "The phonons' mesh has 686 wavevectors, and a listed mode's share of the heat is that of all its equivalent wavevectors together. The modes nearest Γ also stand for the longer waves that the mesh misses, so their shares, and those of the lowest frequencies, depend on the mesh.", "Tunnelling between branches is in the conductivity, and is left out of the shares of the heat and of the medians.", "The grains' walls are taken to scatter every phonon. The values by axis within one grain have the bulk crystal's tunnelling.", "An element's sites are numbered in the order in which the structure lists them.", "The heat capacity and the diffusivity too are the vibrations' alone.", "The supercells' electrons are smeared by 0.2 eV, which weakens any anomaly that comes from the Fermi surface.", "Wavevectors q are in the reciprocal axes of the conventional cell.", "The values leave out spin–orbit coupling."], "caution": "Some of these results are doubtful; see the notes after them.", "structure": {"cell": {"a": 8.577, "c": 6.503}, "sites": [["Ir", "2a", 0, 0, 0], ["Ir", "8d", 0.2448, 0, 0.3243], ["Sn", "2a", 0, 0, 0.5998], ["Sn", "4b", 0, 0.5, 0.085], ["Sn", "8c", 0.2149, 0.2149, 0.9937]], "relaxed_in": "r²SCAN", "starting_structure": "a calculated one from the Materials Project"}, "values": {"conductivity_W_per_m_K": 1.4, "conductivity_by_axis_W_per_m_K": {"a": 1.4, "b": 1.4, "c": 1.3}, "isotopically_pure_conductivity_W_per_m_K": 1.4, "conductivity_in_100_nm_grains_W_per_m_K": 1.1, "conductivity_by_axis_within_one_100_nm_grain_W_per_m_K": {"a": 1.2, "b": 1.2, "c": 1.0}, "frequency_below_which_heat_is_carried_in_100_nm_grains_cm-1": {"50%": 45, "90%": 107}, "percent_of_heat_by_the_lowest_three_branches_in_100_nm_grains": 67, "lattice_thermal_diffusivity_mm2_per_s": 0.66, "isochoric_heat_capacity_MJ_per_m3_K": 2.06, "heat_carriers": {"median_free_path_nm": 14, "median_speed_km_per_s": 2.2, "median_lifetime_ps": 6.3, "percent_of_heat_capacity_that_carries_half_the_heat": 0.59}, "frequency_below_which_heat_is_carried_cm-1": {"50%": 39, "90%": 99}, "percent_of_heat_by_frequency_cm-1": {"0 to 20": 10, "20 to 40": 41, "40 to 60": 20, "60 to 80": 13, "80 to 100": 6, "100 to 120": 4, "120 to 140": 2, "over 140": 3}, "percent_of_heat_by_branch": {"1": 17, "2": 32, "3": 24, "4": 7, "5": 2, "6": 1, "7 to 36": 16}, "modes_that_carry_the_most_heat": [{"branch": 3, "at": "q = (1/7, 0, 0)", "equivalent_wavevectors": 4, "frequency_cm-1": 25, "speed_km_per_s": 4.4, "lifetime_ps": 20, "percent_of_heat": 5.6}, {"branch": 2, "at": "q = (1/7, 0, 0)", "equivalent_wavevectors": 4, "frequency_cm-1": 15, "speed_km_per_s": 2.7, "lifetime_ps": 48, "percent_of_heat": 5.2}, {"branch": 3, "at": "q = (1/7, 0, 1/7)", "equivalent_wavevectors": 8, "frequency_cm-1": 38, "speed_km_per_s": 3.9, "lifetime_ps": 8.9, "percent_of_heat": 4.4}, {"branch": 3, "at": "q = (0, 0, 1/7)", "equivalent_wavevectors": 2, "frequency_cm-1": 32, "speed_km_per_s": 4.3, "lifetime_ps": 22, "percent_of_heat": 4.4}, {"branch": 3, "at": "q = (1/7, 1/7, 0)", "equivalent_wavevectors": 4, "frequency_cm-1": 37, "speed_km_per_s": 4.5, "lifetime_ps": 13, "percent_of_heat": 3.6}, {"branch": 2, "at": "q = (1/7, 0, 1/7)", "equivalent_wavevectors": 8, "frequency_cm-1": 22, "speed_km_per_s": 2.4, "lifetime_ps": 17, "percent_of_heat": 3.3}, {"branch": 2, "at": "q = (1/7, 1/7, 1/7)", "equivalent_wavevectors": 8, "frequency_cm-1": 27, "speed_km_per_s": 2.5, "lifetime_ps": 18, "percent_of_heat": 3.0}, {"branch": 1, "at": "q = (1/7, 0, 1/7)", "equivalent_wavevectors": 8, "frequency_cm-1": 21, "speed_km_per_s": 2.3, "lifetime_ps": 14, "percent_of_heat": 2.4}], "heat_capacity_weighted_anharmonic_linewidth_percent_of_frequency": 4.7, "cubic_forces_at_classical_thermal_displacements_percent_of_harmonic": 24, "four_phonon_percent_of_heat_carrying_phonons_scattering": 10, "tunnelling_percent_of_conductivity": 20}, "ground_state": {"method": "r²SCAN", "program": "dft", "energy_above_hull_meV_per_atom": 3, "magnetic_order": "none"}, "notes_on_the_results": {"notes": ["The conductivity would be 9% higher without four-phonon scattering, and unchanged in the relaxation-time approximation.", "Our own correction for the longest sound waves, which phono3py's mesh samples poorly, gives 12% of the conductivity.", "Tunnelling isn't calculated again for the mean values without four-phonon scattering, with one isotope of each element and in grains, but is held at 0.27 W/(m K).", "By the fitted force constants, the lowest optical mode at Γ is 51 cm⁻¹, moving the atoms mostly perpendicular to c, with 92% of its kinetic energy on Ir (92% on Ir2); and the lowest mode of the waves that double the cell, at q = (1/2, 1/2, 0), is 48 cm⁻¹, moving the atoms mostly perpendicular to c, with 66% of its kinetic energy on Ir (50% on Ir2 and 17% on Ir1) and 34% on Sn (22% on Sn3 and 11% on Sn1).", "At 600 K its phonons are strongly damped. Heat then also shifts their frequencies, which is left out, and can change the value by a third or more.", "A separate calculation of its harmonic spectrum, by frozen waves, found no imaginary mode at its own wavevectors."]}, "run_times": {"this_property": ["Drawing of randomly displaced supercells: 2 s on 4 vCPUs (AMD EPYC).", "r²SCAN single point, 122 runs: from 17 s (48 atoms, 16 k-points) to 2.1 min (60 atoms, 24 k-points) on 16 vCPUs (AMD EPYC), summing to 96 min.", "phono3py and FourPhonon, phonon Boltzmann transport with three-phonon scattering and randomly sampled four-phonon processes, after a fit of force constants to given forces (12 atoms, 686 three-phonon q-points): 3.0 min on 16 vCPUs (AMD EPYC).", "Together these used 26 vCPU-hours."]}}